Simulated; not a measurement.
{"material": "amorphous Be₀.₈Ca₀.₂O₁ on 4H-SiC", "family": "amorphous insulators on GaN and silicon carbide", "design": {"channel": "4H-SiC", "host": "Be", "guest": "Ca", "share": 0.2, "nitrogen": 0}, "what": "one cell of amorphous Be₀.₈Ca₀.₂O₁", "formula": "Be56Ca14O70", "method": "Quenched from the melt with the learned potential PET-MAD, which also gave the vibrations, and relaxed with its cell in r²SCAN (our DFT code). The gap with vibrations is from one snapshot, so its difference from the gap at rest is noisy. A gap is at Γ. It passes over one filled level for every 20 anions, and up to as many empty ones that are spread over fewer than ten atoms. The optical permittivity is from r²SCAN in VASP.", "check_against_measurements": {"summary": "Barriers for holes were compared with 18 photoemission values from three groups, mostly of simple oxides on GaN. A change of insulator within one group's values was 0.63 eV off, against 1.03 eV for predicting no change, but among the metal oxides alone it was hardly better than predicting no change. Barriers for electrons failed the same check (1.6 eV off, no better than no change), and oxynitrides, the interface's own dipole and the other properties are unchecked.", "properties": {"barrier for holes": {"bar": "missed, with an error in a change of 0.63 eV, where 0.5 was allowed and predicting no change gives 1.03", "least_change_taken_as_resolved": "0.65 eV"}}, "failed": {"barrier for electrons": "an error in a change of 1.63 eV, against a bar of 0.50 and 1.60 for predicting no change"}}, "known_limit": "Against 12 measured cases on GaN and SiC, ten of this method's conduction edges were within about 0.8 eV, as often high as low. MgO's was about 3 eV too low, and that of an oxide of Al and Ti 1.5 eV too high. So a change in the barrier for electrons between insulators was no better than predicting none.", "caveats": ["By our own rule, a cell is partly crystallised if its cations' strongest Bragg peak is over half a perfect crystal's. Glassy ones have 0.15 to 0.4 of it, and some lie between.", "The hybrid's gaps of these glasses can miss those of real films by about 2 eV either way. Silica's is 9.9 eV against a measured 8.9 (Afanas'ev and Stesmans, 2000), and MgO's barriers on GaN are 2.3 eV for holes and 0.1 for electrons, against a measured 1.2 and 2.8 (Supardan and colleagues, 2019)."], "quench_ps": 15.0, "partly_crystallised": false, "density_g_cm3": 2.552, "optical_permittivity_zz": 2.768, "gap_ev": {"r2scan": 4.569, "hse06": 5.679, "dielectric_dependent_pbe0": 7.48, "dielectric_dependent_pbe0_with_vibrations": 7.041}, "cations": {"Be": {"anions_around": 3.446, "median_bond_angstrom": 1.592}, "Ca": {"anions_around": 6.214, "median_bond_angstrom": 2.412}}, "largest_force_left_ev_angstrom": 0.042, "structure_from_learned_potential": {"lattice_angstrom": [[11.246, 0.0, 0.0], [0.0, 11.246, 0.0], [0.0, 0.0, 11.246]], "sites_fractional": [["Be", 0.2673, 0.3797, 0.9992], ["Be", 0.4644, 0.984, 0.5185], ["O", 0.6945, 0.1892, 0.683], ["O", 0.1944, 0.9771, 0.3346], ["Be", 0.8141, 0.2146, 0.6008], ["Be", 0.5128, 0.1672, 0.4966], ["Be", 0.7453, 0.8568, 0.4218], ["Be", 0.4869, 0.9688, 0.9174], ["O", 0.7253, 0.7118, 0.9575], ["O", 0.1763, 0.7725, 0.0638], ["O", 0.1677, 0.899, 0.7686], ["Be", 0.0807, 0.0337, 0.2673], ["O", 0.3685, 0.9737, 0.6463], ["O", 0.0786, 0.9847, 0.9743], ["O", 0.3058, 0.3615, 0.8678], ["O", 0.1115, 0.4845, 0.8609], ["O", 0.083, 0.7788, 0.3844], ["Be", 0.7113, 0.0488, 0.6104], ["Be", 0.0034, 0.6159, 0.6646], ["Ca", 0.5869, 0.8187, 0.7177], ["Be", 0.6382, 0.2961, 0.6016], ["O", 0.5782, 0.6076, 0.7254], ["Be", 0.0572, 0.8637, 0.0542], ["O", 0.5162, 0.8358, 0.9071], ["Be", 0.7256, 0.4118, 0.4697], ["O", 0.5941, 0.0453, 0.5293], ["Ca", 0.8676, 0.5843, 0.9093], ["Be", 0.3956, 0.3724, 0.56], ["O", 0.3626, 0.7338, 0.265], ["Be", 0.1206, 0.8071, 0.6689], ["Be", 0.2202, 0.9663, 0.6473], ["O", 0.511, 0.0592, 0.8101], ["O", 0.736, 0.4394, 0.8261], ["Be", 0.363, 0.8402, 0.5982], ["Ca", 0.6463, 0.0364, 0.2951], ["Ca", 0.3105, 0.7912, 0.881], ["Be", 0.5851, 0.7717, 0.4585], ["O", 0.1204, 0.2937, 0.7189], ["Be", 0.9059, 0.0402, 0.4313], ["Be", 0.8652, 0.5245, 0.3078], ["Ca", 0.2619, 0.5744, 0.1976], ["Be", 0.8866, 0.8935, 0.234], ["Be", 0.8341, 0.384, 0.0852], ["O", 0.4977, 0.2194, 0.0295], ["Be", 0.6528, 0.0887, 0.7884], ["Be", 0.5601, 0.5353, 0.6014], ["Be", 0.5747, 0.5287, 0.355], ["O", 0.6742, 0.0784, 0.1066], ["O", 0.5648, 0.7547, 0.126], ["O", 0.9275, 0.4016, 0.9873], ["Ca", 0.7718, 0.632, 0.5727], ["O", 0.6427, 0.8221, 0.3347], ["O", 0.3938, 0.0919, 0.4524], ["Be", 0.8226, 0.8055, 0.0167], ["O", 0.3885, 0.0047, 0.0061], ["O", 0.2894, 0.1408, 0.7813], ["O", 0.4979, 0.277, 0.5898], ["Be", 0.8069, 0.4374, 0.708], ["O", 0.0032, 0.94, 0.1771], ["Be", 0.6036, 0.7631, 0.9913], ["Be", 0.4174, 0.6098, 0.7181], ["Be", 0.4796, 0.6894, 0.2137], ["Be", 0.7729, 0.0484, 0.0049], ["Be", 0.1733, 0.8752, 0.4207], ["O", 0.1303, 0.0744, 0.6187], ["O", 0.2813, 0.3433, 0.4915], ["O", 0.2226, 0.8468, 0.553], ["O", 0.8449, 0.9325, 0.3664], ["O", 0.0006, 0.8649, 0.5998], ["Ca", 0.5425, 0.4147, 0.1041], ["O", 0.0085, 0.1043, 0.3718], ["Ca", 0.367, 0.6569, 0.461], ["O", 0.5758, 0.6186, 0.4691], ["Be", 0.062, 0.439, 0.9912], ["Be", 0.1801, 0.3737, 0.8125], ["O", 0.724, 0.3022, 0.0712], ["O", 0.8936, 0.5528, 0.7103], ["O", 0.0774, 0.3571, 0.2449], ["Ca", 0.927, 0.2857, 0.3564], ["O", 0.0776, 0.5469, 0.0925], ["Be", 0.1088, 0.2672, 0.1511], ["O", 0.7017, 0.1384, 0.9062], ["Ca", 0.3104, 0.903, 0.186], ["O", 0.8885, 0.3185, 0.6687], ["O", 0.0516, 0.4109, 0.5162], ["O", 0.7199, 0.9755, 0.7316], ["O", 0.2034, 0.5598, 0.4047], ["O", 0.8859, 0.129, 0.0611], ["O", 0.9531, 0.0094, 0.7751], ["O", 0.114, 0.1299, 0.1571], ["Ca", 0.8512, 0.2601, 0.8726], ["O", 0.5181, 0.4618, 0.901], ["Be", 0.6703, 0.7946, 0.2027], ["O", 0.81, 0.929, 0.947], ["Be", 0.9719, 0.5177, 0.4655], ["O", 0.8647, 0.4533, 0.1973], ["Be", 0.6708, 0.2718, 0.3543], ["Be", 0.4409, 0.1318, 0.3297], ["Ca", 0.2267, 0.1245, 0.975], ["O", 0.3883, 0.7401, 0.6845], ["O", 0.7951, 0.8246, 0.161], ["O", 0.549, 0.2057, 0.3621], ["O", 0.1507, 0.3181, 0.028], ["Be", 0.0716, 0.6807, 0.056], ["O", 0.7044, 0.8075, 0.5393], ["O", 0.9966, 0.5678, 0.3198], ["O", 0.4659, 0.8425, 0.4966], ["O", 0.4212, 0.5025, 0.6088], ["O", 0.9648, 0.7544, 0.0102], ["Be", 0.9796, 0.0042, 0.6373], ["Be", 0.1853, 0.4355, 0.4662], ["O", 0.3221, 0.5909, 0.8317], ["Be", 0.7784, 0.1817, 0.1449], ["O", 0.5008, 0.558, 0.2466], ["Be", 0.0064, 0.7779, 0.4979], ["O", 0.8625, 0.0773, 0.5612], ["Be", 0.3913, 0.0611, 0.744], ["Be", 0.0156, 0.4778, 0.2037], ["Be", 0.0037, 0.0577, 0.0834], ["O", 0.6441, 0.4142, 0.3555], ["O", 0.4363, 0.0643, 0.2169], ["O", 0.9838, 0.6444, 0.5292], ["Be", 0.1796, 0.1707, 0.7052], ["Be", 0.0621, 0.9594, 0.8407], ["Ca", 0.2015, 0.1538, 0.4434], ["O", 0.3455, 0.4726, 0.0532], ["Be", 0.8291, 0.9621, 0.8168], ["O", 0.8371, 0.4904, 0.4374], ["Be", 0.1844, 0.5856, 0.8041], ["Be", 0.4599, 0.099, 0.0882], ["Be", 0.0202, 0.345, 0.6366], ["O", 0.115, 0.6723, 0.7213], ["Be", 0.3822, 0.4887, 0.9114], ["Be", 0.0944, 0.6427, 0.3836], ["O", 0.7696, 0.2002, 0.2799], ["Be", 0.6371, 0.1912, 0.0218], ["Be", 0.6177, 0.5095, 0.8222], ["Ca", 0.48, 0.2725, 0.8265], ["O", 0.7423, 0.2726, 0.4895], ["O", 0.6753, 0.4426, 0.6014]]}, "structure_after_r2scan": {"lattice_angstrom": [[11.144, 0.264, 0.097], [0.264, 11.192, 0.088], [0.097, 0.088, 11.409]], "sites_fractional": [["Be", 0.2733, 0.3816, 0.0038], ["Be", 0.4634, 0.9842, 0.5182], ["O", 0.692, 0.1859, 0.6822], ["O", 0.1955, 0.9754, 0.332], ["Be", 0.8139, 0.2098, 0.6025], ["Be", 0.5102, 0.1657, 0.4968], ["Be", 0.7449, 0.8475, 0.4203], ["Be", 0.4874, 0.9699, 0.9185], ["O", 0.7303, 0.7095, 0.9636], ["O", 0.1805, 0.7633, 0.0644], ["O", 0.1656, 0.9035, 0.7621], ["Be", 0.0794, 0.0303, 0.2667], ["O", 0.3732, 0.9741, 0.6489], ["O", 0.0813, 0.9809, 0.971], ["O", 0.3063, 0.3686, 0.8716], ["O", 0.1088, 0.4968, 0.8722], ["O", 0.0831, 0.7796, 0.3892], ["Be", 0.7068, 0.0469, 0.6117], ["Be", 0.0066, 0.614, 0.6577], ["Ca", 0.5779, 0.8249, 0.7118], ["Be", 0.6337, 0.2939, 0.6001], ["O", 0.5782, 0.6081, 0.7178], ["Be", 0.0608, 0.8588, 0.0522], ["O", 0.5147, 0.8343, 0.9068], ["Be", 0.7217, 0.4092, 0.4695], ["O", 0.5922, 0.0413, 0.5331], ["Ca", 0.8761, 0.5816, 0.9038], ["Be", 0.3924, 0.3734, 0.5614], ["O", 0.3633, 0.7403, 0.2709], ["Be", 0.1224, 0.8121, 0.6636], ["Be", 0.2215, 0.9777, 0.645], ["O", 0.5145, 0.0571, 0.8106], ["O", 0.7433, 0.4397, 0.8221], ["Be", 0.3614, 0.8436, 0.5966], ["Ca", 0.6492, 0.0339, 0.291], ["Ca", 0.3093, 0.7944, 0.8787], ["Be", 0.5818, 0.7665, 0.4562], ["O", 0.1249, 0.3096, 0.7249], ["Be", 0.9025, 0.0324, 0.4304], ["Be", 0.8615, 0.5244, 0.31], ["Ca", 0.2671, 0.5865, 0.1947], ["Be", 0.89, 0.8873, 0.2347], ["Be", 0.8366, 0.385, 0.091], ["O", 0.497, 0.2271, 0.0286], ["Be", 0.6547, 0.0883, 0.7896], ["Be", 0.5527, 0.5336, 0.5965], ["Be", 0.5724, 0.5284, 0.3515], ["O", 0.6749, 0.0833, 0.1068], ["O", 0.565, 0.7641, 0.1279], ["O", 0.9309, 0.4014, 0.9931], ["Ca", 0.7623, 0.621, 0.5834], ["O", 0.6437, 0.8165, 0.3343], ["O", 0.3936, 0.0925, 0.4503], ["Be", 0.8253, 0.8015, 0.0202], ["O", 0.3921, 0.0136, 0.0095], ["O", 0.2992, 0.1509, 0.7831], ["O", 0.4945, 0.2732, 0.5892], ["Be", 0.8251, 0.4275, 0.7137], ["O", 0.0052, 0.9356, 0.1757], ["Be", 0.6052, 0.7649, 0.9935], ["Be", 0.4123, 0.611, 0.7172], ["Be", 0.4822, 0.6955, 0.2162], ["Be", 0.7736, 0.0481, 0.0067], ["Be", 0.1727, 0.8764, 0.4199], ["O", 0.1544, 0.0977, 0.614], ["O", 0.2834, 0.3435, 0.4907], ["O", 0.2221, 0.8544, 0.551], ["O", 0.8446, 0.9246, 0.3669], ["O", 0.9958, 0.8635, 0.5997], ["Ca", 0.5438, 0.4205, 0.097], ["O", 0.0029, 0.0973, 0.3711], ["Ca", 0.357, 0.6617, 0.4637], ["O", 0.5679, 0.6163, 0.4652], ["Be", 0.0648, 0.4404, 0.0012], ["Be", 0.1794, 0.3848, 0.8189], ["O", 0.7266, 0.3053, 0.0702], ["O", 0.9071, 0.5385, 0.7067], ["O", 0.0832, 0.3486, 0.2527], ["Ca", 0.9225, 0.283, 0.3567], ["O", 0.079, 0.5429, 0.1019], ["Be", 0.1142, 0.2632, 0.1548], ["O", 0.7018, 0.1407, 0.9047], ["Ca", 0.3184, 0.9125, 0.1869], ["O", 0.8933, 0.3062, 0.6689], ["O", 0.0505, 0.4095, 0.5138], ["O", 0.721, 0.9692, 0.7327], ["O", 0.203, 0.5591, 0.3995], ["O", 0.8867, 0.1258, 0.0569], ["O", 0.9448, 0.0056, 0.7769], ["O", 0.1126, 0.1246, 0.154], ["Ca", 0.8541, 0.2585, 0.8821], ["O", 0.5196, 0.4625, 0.8938], ["Be", 0.6732, 0.792, 0.2037], ["O", 0.8057, 0.9263, 0.9515], ["Be", 0.9665, 0.518, 0.4649], ["O", 0.8674, 0.4474, 0.2046], ["Be", 0.6708, 0.2692, 0.3541], ["Be", 0.4418, 0.1369, 0.3308], ["Ca", 0.2235, 0.1267, 0.9679], ["O", 0.3841, 0.7428, 0.684], ["O", 0.7988, 0.8221, 0.1633], ["O", 0.5506, 0.2041, 0.3642], ["O", 0.158, 0.3187, 0.0346], ["Be", 0.0747, 0.6745, 0.0567], ["O", 0.702, 0.7993, 0.537], ["O", 0.9918, 0.5687, 0.3219], ["O", 0.4637, 0.8432, 0.4954], ["O", 0.414, 0.5044, 0.611], ["O", 0.9696, 0.7528, 0.0075], ["Be", 0.9408, 0.9843, 0.6429], ["Be", 0.184, 0.4352, 0.4623], ["O", 0.319, 0.5962, 0.8317], ["Be", 0.7783, 0.1816, 0.1437], ["O", 0.5053, 0.561, 0.24], ["Be", 0.9995, 0.7778, 0.4978], ["O", 0.8541, 0.0666, 0.5605], ["Be", 0.3974, 0.0643, 0.7407], ["Be", 0.0197, 0.4737, 0.2119], ["Be", 0.0065, 0.0536, 0.0831], ["O", 0.6439, 0.4113, 0.3555], ["O", 0.4345, 0.0762, 0.2169], ["O", 0.9748, 0.6453, 0.5277], ["Be", 0.1953, 0.1884, 0.7004], ["Be", 0.0601, 0.96, 0.8387], ["Ca", 0.199, 0.1587, 0.4348], ["O", 0.3474, 0.4775, 0.0516], ["Be", 0.8234, 0.9583, 0.8237], ["O", 0.8313, 0.4913, 0.4389], ["Be", 0.1808, 0.5929, 0.806], ["Be", 0.4583, 0.1084, 0.0887], ["Be", 0.0233, 0.3465, 0.6364], ["O", 0.1136, 0.6738, 0.7133], ["Be", 0.3815, 0.492, 0.91], ["Be", 0.0903, 0.6425, 0.3803], ["O", 0.7707, 0.196, 0.2775], ["Be", 0.6367, 0.1947, 0.0209], ["Be", 0.6193, 0.5082, 0.8142], ["Ca", 0.4793, 0.272, 0.8254], ["O", 0.7468, 0.2683, 0.4888], ["O", 0.6638, 0.436, 0.5969]]}, "run_times": ["r²SCAN and HSE06 on the channel's crystal in our DFT code (8 atoms): 8 s on 16 vCPUs (Intel Xeon).", "melt, quench and vibrations of the glass with PET-MAD, 6 runs (140 atoms): 3,259 to 3,613 s each on 4 vCPUs (AMD EPYC).", "r²SCAN relaxation of the glass in our DFT code, 6 runs (140 atoms): 120 to 426 s each on 16 vCPUs (AMD EPYC, Intel Xeon).", "levels of the glass in our DFT code, once with HSE06 and twice with dielectric-dependent PBE0, 6 runs (140 atoms): 151 to 317 s each on 16 vCPUs (AMD EPYC, Intel Xeon).", "melt and quench of the insulator on the channel with PET-MAD, 10 runs (310 atoms): 1,096 to 2,112 s each on 16 vCPUs (AMD EPYC, Intel Xeon).", "r²SCAN relaxation of the stack in our DFT code, 10 runs (406 atoms): 136 to 424 s each on 16 vCPUs (AMD EPYC, Intel Xeon)."]}